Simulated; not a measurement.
{"formula": "Sr2LaTaO6", "space_group": "P2_1/c", "property": "electric field gradients and quadrupole couplings", "method": {"name": "r²SCAN", "program": "dft", "known_error": "In our tests on 74 crystals, 83 quadrupole couplings of various elements lay typically 10% from the measured ones, and within 25% four times in five, though small ones can be far off."}, "notes": ["The gradients are for atoms at rest. Vzz is the tensor's principal value of largest size. A coupling is the size of eQVzz/h, for the isotope's tabulated quadrupole moment Q (Stone, IAEA, INDC(NDS)-0833, 2021). A site's number counts its element's sites in the structure's order.", "Spin–orbit coupling is left out, which can move the gradients at and beside Ta. In our tests it moved some heavy elements' by next to nothing, and Bi's in Bi₂Se₃ by over half.", "The remaining notes are on the crystal's structure and ground state.", "In a wide-gap oxide of Ti, V, Nb, Ta, Mo or W, the gap in r²SCAN is typically 0 to 15% below the measured edge of absorption, by our tests."], "caution": "Some of these results are doubtful; see the notes after them.", "structure": {"cell": {"a": 5.889, "b": 6.069, "c": 10.254, "beta": 124.73}, "sites": [["Sr", "4e", 0.2606, 0.0467, 0.7475], ["La", "2a", 0, 0, 0], ["Ta", "2d", 0.5, 0, 0.5], ["O", "4e", 0.1748, 0.0415, 0.2751], ["O", "4e", 0.2741, 0.6826, 0.048], ["O", "4e", 0.3829, 0.2286, 0.0601]], "relaxed_in": "r²SCAN", "starting_structure": "a calculated one from the Alexandria database"}, "values": {"sites": {"Sr": {"Vzz_1e21_V_per_m2": -5.48, "asymmetry": 0.33, "isotope": "87Sr", "quadrupole_coupling_size_MHz": 40.5, "highest_NQR_line_MHz": 6.68}, "La": {"Vzz_1e21_V_per_m2": 5.52, "asymmetry": 0.66, "Vzz_axis": "at 75° to its shortest bond (to O)", "isotope": "139La", "quadrupole_coupling_size_MHz": 27.5, "highest_NQR_line_MHz": 5.62}, "Ta": {"Vzz_1e21_V_per_m2": 5.3, "asymmetry": 0.75, "isotope": "181Ta", "quadrupole_coupling_size_MHz": 406, "highest_NQR_line_MHz": 81.8}, "O1": {"Vzz_1e21_V_per_m2": -0.88, "asymmetry": 0.12, "isotope": "17O", "quadrupole_coupling_size_MHz": 0.545, "highest_NQR_line_MHz": 0.163}, "O2": {"Vzz_1e21_V_per_m2": 1.42, "asymmetry": 0.8, "isotope": "17O", "quadrupole_coupling_size_MHz": 0.879, "highest_NQR_line_MHz": 0.24}, "O3": {"Vzz_1e21_V_per_m2": -1.36, "asymmetry": 0.81, "isotope": "17O", "quadrupole_coupling_size_MHz": 0.844, "highest_NQR_line_MHz": 0.23}}}, "ground_state": {"method": "r²SCAN", "program": "dft", "energy_above_hull_meV_per_atom": 5, "magnetic_order": "none"}, "notes_on_the_results": {"notes": ["Where the asymmetry is near 1, Vzz's sign and axis say little."]}, "run_times": {"this_property": ["r²SCAN single point with electric field gradients (20 atoms, 140 k-points): 12 s on 16 vCPUs (AMD EPYC)."]}}